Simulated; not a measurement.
{"material": "Ge/Si₀.₆₂₅Ge₀.₃₇₅ on Si₀.₃₇₅Ge₀.₆₂₅(001)", "family": "junctions of silicon, germanium and tin", "design": {"substrate": "Si0.375Ge0.625", "face": "001", "first": "Ge", "second": "Si0.625Ge0.375"}, "junction": "Ge/Si₀.₆₂₅Ge₀.₃₇₅ on Si₀.₃₇₅Ge₀.₆₂₅(001)", "substrate": "Si0.375Ge0.625", "face": "001", "method": "VASP. Each layer is strained to the substrate's lattice and relaxed in r²SCAN+rVV10. Its band edges are HSE06's, plus the shift that spin–orbit coupling gives the valence edge in r²SCAN. A superlattice of the two, relaxed in r²SCAN, lines them up. An alloy's conduction edge is the centre of its lowest unfolded valley. Its valence edge comes from the centre of its cell's three top levels, split again by the standard three-band formula, with its parents' calculated splitting under this strain and the cell's own strength of spin–orbit coupling.", "check_against_measurements": {"summary": "Against 19 measured junctions on (001), the barrier for holes missed by 0.10 eV on average, which passed narrowly. Most were measured by only one laboratory each, 17 have pure silicon as one side, and only three differ in tin, by up to 10%. The four barriers for electrons all join silicon to alloys with at most 35% germanium, so those in germanium-rich or tin alloys are unchecked, as are junctions of germanium with its tin alloys, the (110) face and the gaps.", "properties": {"barrier for holes": {"bar": "met", "least_change_taken_as_resolved": "0.2 eV"}, "barrier for electrons": {"bar": "missed, with only four measured junctions against the six needed, though those were 0.05 eV off on average", "least_change_taken_as_resolved": "0.2 eV"}}}, "limits": "The atoms are at rest and the interfaces abrupt. Each layer is taken as coherent and uniform, whether or not it could be grown so. This method's gaps are mostly too small, by up to about 0.3 eV in cubic III–V compounds, 0.5 in cubic II–VI ones and 0.9 in ZnO, so it can close a narrow gap that is really open. Against the centre of the top levels in cells of 256 atoms, in r²SCAN without spin–orbit coupling, an alloy's valence edge was mostly within 0.04 eV, but up to 0.12 too low in alloys of very unlike anions, whose highest, partly localised level lay up to 0.18 above it. The small cell also mixes the valleys, so the conduction edge can lie 0.3 eV above the cell's lowest level, and is then uncertain by about 0.1.", "definition": "A barrier is the step in energy that a carrier meets in passing from the first layer into the second, as the mean of the superlattice's two interfaces. For electrons it is the second layer's conduction edge less the first's, and for holes the first layer's valence edge less the second's.", "barriers_eV": {"HSE06": {"electrons": -0.387, "holes": 0.468}, "HSE06 with spin–orbit coupling": {"electrons": -0.387, "holes": 0.542}}, "alignment_as_calculated": "of type II, with electrons in the second layer and holes in the first, whose edges lie 0.31 eV apart", "first_layer": {"material": "Ge", "cell": "four atoms", "unstrained_a_by_Vegards_law_A": 5.65, "mean_strain_in_plane_percent": -1.45, "strain_along_growth_axis_percent": 1.11, "mean_tensile_stress_in_plane_GPa": -2.2, "mean_bond_lengths_A": {"Ge–Ge": 2.432}, "band_gap_eV": {"HSE06": 0.791, "HSE06 with spin–orbit coupling": 0.695}, "HSE06_valleys_above_conduction_edge_eV": {"L": [-0.0, -0.0, -0.0, -0.0], "Δ": [0.08, 0.08, 0.33], "Γ": [0.22], "X": [0.29, 0.29, 0.51]}, "r2SCAN_splitting_of_top_two_valence_bands_eV": 0.105, "structure_before_relaxing": {"cell_A": [[3.937, 0.0, 0.0], [0.0, 3.937, 0.0], [0.0, 0.0, 5.728]], "symbols": ["Ge", "Ge", "Ge", "Ge"], "positions_A": [[0.0, 0.0, 0.716], [1.969, 0.0, 2.148], [1.969, 1.969, 3.58], [0.0, 1.969, 5.012]]}, "structure_after_relaxing": {"cell_A": [[3.937, 0.0, 0.0], [0.0, 3.937, 0.0], [0.0, 0.0, 5.713]], "symbols": ["Ge", "Ge", "Ge", "Ge"], "positions_A": [[-0.0, -0.0, 0.714], [1.969, 0.0, 2.142], [1.969, 1.969, 3.57], [0.0, 1.969, 4.998]]}}, "second_layer": {"material": "Si0.625Ge0.375", "cell": "one special quasirandom structure of 32 atoms", "unstrained_a_by_Vegards_law_A": 5.514, "mean_strain_in_plane_percent": 0.98, "strain_along_growth_axis_percent": -0.94, "mean_tensile_stress_in_plane_GPa": 1.9, "mean_bond_lengths_A": {"Ge–Ge": 2.446, "Si–Ge": 2.404, "Si–Si": 2.369}, "band_gap_eV": {"HSE06": 0.872, "HSE06 with spin–orbit coupling": 0.849}, "HSE06_valleys_above_conduction_edge_eV": {"Δ": [0.2, 0.2, 0.0], "X": [0.32, 0.29, 0.15], "L": [0.64, 0.65, 0.64, 0.64], "Γ": [1.8]}, "splitting_of_top_two_valence_bands_from_its_parents_under_this_strain_eV": 0.101, "small_cells_own_highest_level_above_the_valence_edge_eV": 0.001, "structure_before_relaxing": {"cell_A": [[7.874, 0.0, 0.0], [0.0, 7.874, 0.0], [0.0, 0.0, 10.927]], "symbols": ["Si", "Si", "Si", "Si", "Si", "Si", "Si", "Ge", "Si", "Si", "Si", "Si", "Si", "Si", "Ge", "Ge", "Ge", "Si", "Si", "Si", "Ge", "Si", "Ge", "Ge", "Ge", "Ge", "Ge", "Si", "Ge", "Ge", "Si", "Si"], "positions_A": [[0.0, 0.0, 0.683], [1.969, 0.0, 2.049], [1.969, 1.969, 3.415], [0.0, 1.969, 4.781], [0.0, 0.0, 6.147], [1.969, 0.0, 7.513], [1.969, 1.969, 8.879], [0.0, 1.969, 10.244], [0.0, 3.937, 0.683], [1.969, 3.937, 2.049], [1.969, 5.906, 3.415], [0.0, 5.906, 4.781], [0.0, 3.937, 6.147], [1.969, 3.937, 7.513], [1.969, 5.906, 8.879], [0.0, 5.906, 10.244], [3.937, 0.0, 0.683], [5.906, 0.0, 2.049], [5.906, 1.969, 3.415], [3.937, 1.969, 4.781], [3.937, 0.0, 6.147], [5.906, 0.0, 7.513], [5.906, 1.969, 8.879], [3.937, 1.969, 10.244], [3.937, 3.937, 0.683], [5.906, 3.937, 2.049], [5.906, 5.906, 3.415], [3.937, 5.906, 4.781], [3.937, 3.937, 6.147], [5.906, 3.937, 7.513], [5.906, 5.906, 8.879], [3.937, 5.906, 10.244]]}, "structure_after_relaxing": {"cell_A": [[7.874, 0.0, 0.0], [0.0, 7.874, 0.0], [0.0, 0.0, 10.924]], "symbols": ["Si", "Si", "Si", "Si", "Si", "Si", "Si", "Ge", "Si", "Si", "Si", "Si", "Si", "Si", "Ge", "Ge", "Ge", "Si", "Si", "Si", "Ge", "Si", "Ge", "Ge", "Ge", "Ge", "Ge", "Si", "Ge", "Ge", "Si", "Si"], "positions_A": [[0.008, 0.004, 0.736], [1.944, -0.007, 2.084], [1.958, 1.964, 3.413], [0.004, 1.96, 4.786], [0.008, -0.002, 6.142], [1.943, 0.024, 7.495], [1.952, 1.964, 8.829], [0.039, 1.962, 10.27], [0.029, 3.935, 0.708], [1.943, 3.945, 2.083], [1.953, 5.91, 3.419], [0.037, 5.912, 4.807], [0.029, 3.937, 6.115], [1.943, 3.913, 7.494], [1.979, 5.91, 8.85], [-0.019, 5.914, 10.276], [3.931, -0.022, 0.714], [5.932, 0.025, 2.065], [5.916, 1.943, 3.439], [3.933, 1.959, 4.732], [3.928, 0.003, 6.134], [5.93, -0.029, 7.49], [5.922, 1.943, 8.855], [3.9, 1.961, 10.212], [3.908, 3.961, 0.685], [5.932, 3.911, 2.063], [5.921, 5.932, 3.447], [3.901, 5.913, 4.754], [3.906, 3.932, 6.106], [5.931, 3.968, 7.488], [5.896, 5.932, 8.877], [3.954, 5.915, 10.22]]}}, "superlattice_before_relaxing": {"cell_A": [[7.874, 0.0, 0.0], [0.0, 7.874, 0.0], [0.0, 0.0, 33.524]], "symbols": ["Ge", "Ge", "Ge", "Ge", "Ge", "Ge", "Ge", "Ge", "Ge", "Ge", "Ge", "Ge", "Ge", "Ge", "Ge", "Ge", "Ge", "Ge", "Ge", "Ge", "Ge", "Ge", "Ge", "Ge", "Ge", "Ge", "Ge", "Ge", "Ge", "Ge", "Ge", "Ge", "Ge", "Ge", "Ge", "Ge", "Ge", "Ge", "Ge", "Ge", "Ge", "Ge", "Ge", "Ge", "Ge", "Ge", "Ge", "Ge", "Si", "Si", "Si", "Si", "Si", "Si", "Si", "Ge", "Si", "Si", "Si", "Si", "Si", "Si", "Ge", "Ge", "Ge", "Si", "Si", "Si", "Ge", "Si", "Ge", "Ge", "Ge", "Ge", "Ge", "Si", "Ge", "Ge", "Si", "Si", "Si", "Si", "Si", "Si", "Si", "Si", "Si", "Si", "Ge", "Si", "Si", "Si", "Ge", "Ge", "Ge", "Si"], "positions_A": [[7.874, 7.874, 0.714], [1.969, 7.874, 2.142], [1.969, 1.969, 3.57], [7.874, 1.969, 4.998], [7.874, 7.874, 6.427], [1.969, 7.874, 7.855], [1.969, 1.969, 9.283], [7.874, 1.969, 10.711], [7.874, 7.874, 12.139], [1.969, 7.874, 13.567], [1.969, 1.969, 14.995], [7.874, 1.969, 16.423], [7.874, 3.937, 0.714], [1.969, 3.937, 2.142], [1.969, 5.906, 3.57], [7.874, 5.906, 4.998], [7.874, 3.937, 6.427], [1.969, 3.937, 7.855], [1.969, 5.906, 9.283], [7.874, 5.906, 10.711], [7.874, 3.937, 12.139], [1.969, 3.937, 13.567], [1.969, 5.906, 14.995], [7.874, 5.906, 16.423], [3.937, 7.874, 0.714], [5.906, 7.874, 2.142], [5.906, 1.969, 3.57], [3.937, 1.969, 4.998], [3.937, 7.874, 6.427], [5.906, 7.874, 7.855], [5.906, 1.969, 9.283], [3.937, 1.969, 10.711], [3.937, 7.874, 12.139], [5.906, 7.874, 13.567], [5.906, 1.969, 14.995], [3.937, 1.969, 16.423], [3.937, 3.937, 0.714], [5.906, 3.937, 2.142], [5.906, 5.906, 3.57], [3.937, 5.906, 4.998], [3.937, 3.937, 6.427], [5.906, 3.937, 7.855], [5.906, 5.906, 9.283], [3.937, 5.906, 10.711], [3.937, 3.937, 12.139], [5.906, 3.937, 13.567], [5.906, 5.906, 14.995], [3.937, 5.906, 16.423], [0.008, 0.004, 17.873], [1.944, 7.867, 19.221], [1.958, 1.964, 20.55], [0.004, 1.96, 21.923], [0.008, 7.872, 23.279], [1.943, 0.024, 24.632], [1.952, 1.964, 25.966], [0.039, 1.962, 27.408], [0.029, 3.935, 17.846], [1.943, 3.945, 19.221], [1.953, 5.91, 20.557], [0.037, 5.912, 21.944], [0.029, 3.937, 23.252], [1.943, 3.913, 24.631], [1.979, 5.91, 25.987], [7.856, 5.914, 27.414], [3.931, 7.852, 17.851], [5.932, 0.025, 19.202], [5.916, 1.943, 20.577], [3.933, 1.959, 21.87], [3.928, 0.003, 23.271], [5.93, 7.846, 24.627], [5.922, 1.943, 25.992], [3.9, 1.961, 27.349], [3.908, 3.961, 17.822], [5.932, 3.911, 19.201], [5.921, 5.932, 20.584], [3.901, 5.913, 21.891], [3.906, 3.932, 23.243], [5.931, 3.968, 24.626], [5.896, 5.932, 26.015], [3.954, 5.915, 27.357], [0.008, 0.004, 28.797], [1.944, 7.867, 30.145], [1.958, 1.964, 31.474], [0.004, 1.96, 32.847], [0.029, 3.935, 28.77], [1.943, 3.945, 30.145], [1.953, 5.91, 31.481], [0.037, 5.912, 32.868], [3.931, 7.852, 28.775], [5.932, 0.025, 30.126], [5.916, 1.943, 31.501], [3.933, 1.959, 32.794], [3.908, 3.961, 28.746], [5.932, 3.911, 30.125], [5.921, 5.932, 31.508], [3.901, 5.913, 32.815]]}, "superlattice_after_relaxing": {"cell_A": [[7.874, 0.0, 0.0], [0.0, 7.874, 0.0], [0.0, 0.0, 33.524]], "symbols": ["Ge", "Ge", "Ge", "Ge", "Ge", "Ge", "Ge", "Ge", "Ge", "Ge", "Ge", "Ge", "Ge", "Ge", "Ge", "Ge", "Ge", "Ge", "Ge", "Ge", "Ge", "Ge", "Ge", "Ge", "Ge", "Ge", "Ge", "Ge", "Ge", "Ge", "Ge", "Ge", "Ge", "Ge", "Ge", "Ge", "Ge", "Ge", "Ge", "Ge", "Ge", "Ge", "Ge", "Ge", "Ge", "Ge", "Ge", "Ge", "Si", "Si", "Si", "Si", "Si", "Si", "Si", "Ge", "Si", "Si", "Si", "Si", "Si", "Si", "Ge", "Ge", "Ge", "Si", "Si", "Si", "Ge", "Si", "Ge", "Ge", "Ge", "Ge", "Ge", "Si", "Ge", "Ge", "Si", "Si", "Si", "Si", "Si", "Si", "Si", "Si", "Si", "Si", "Ge", "Si", "Si", "Si", "Ge", "Ge", "Ge", "Si"], "positions_A": [[7.884, 7.881, 0.695], [1.972, 7.881, 2.134], [1.97, 1.97, 3.564], [7.873, 1.969, 4.988], [7.873, 7.874, 6.418], [1.969, 7.874, 7.85], [1.97, 1.969, 9.283], [7.874, 1.969, 10.713], [7.873, 7.873, 12.141], [1.964, 7.874, 13.571], [1.961, 1.963, 15.0], [7.884, 1.966, 16.457], [7.879, 3.93, 0.687], [1.972, 3.93, 2.125], [1.97, 5.904, 3.553], [7.874, 5.905, 4.984], [7.873, 3.938, 6.419], [1.969, 3.937, 7.85], [1.97, 5.906, 9.283], [7.873, 5.905, 10.711], [7.874, 3.939, 12.144], [1.965, 3.938, 13.58], [1.958, 5.912, 15.008], [7.879, 5.909, 16.467], [3.927, 7.879, 0.687], [5.903, 7.875, 2.116], [5.904, 1.969, 3.551], [3.939, 1.969, 4.989], [3.938, 7.874, 6.419], [5.906, 7.874, 7.852], [5.905, 1.969, 9.282], [3.938, 1.969, 10.717], [3.939, 7.874, 12.149], [5.91, 7.875, 13.582], [5.915, 1.969, 15.017], [3.928, 1.964, 16.421], [3.933, 3.932, 0.679], [5.903, 3.936, 2.115], [5.905, 5.905, 3.55], [3.938, 5.905, 4.986], [3.939, 3.938, 6.42], [5.906, 3.938, 7.852], [5.905, 5.905, 9.282], [3.939, 5.905, 10.716], [3.938, 3.938, 12.151], [5.91, 3.937, 13.582], [5.917, 5.906, 15.017], [3.934, 5.911, 16.427], [0.003, 0.006, 17.852], [1.933, 7.877, 19.213], [1.952, 1.962, 20.557], [0.003, 1.96, 21.929], [0.008, 7.871, 23.28], [1.942, 0.024, 24.631], [1.951, 1.964, 25.966], [0.04, 1.961, 27.414], [0.03, 3.932, 17.832], [1.933, 3.934, 19.222], [1.951, 5.912, 20.546], [0.039, 5.912, 21.943], [0.029, 3.938, 23.252], [1.943, 3.913, 24.63], [1.979, 5.91, 25.988], [7.856, 5.915, 27.42], [3.935, 7.878, 17.866], [5.941, 0.024, 19.203], [5.922, 1.942, 20.577], [3.934, 1.959, 21.866], [3.928, 0.003, 23.268], [5.93, 7.844, 24.627], [5.923, 1.942, 25.994], [3.899, 1.96, 27.351], [3.906, 3.934, 17.845], [5.942, 3.911, 19.203], [5.924, 5.932, 20.586], [3.899, 5.913, 21.885], [3.906, 3.932, 23.239], [5.931, 3.969, 24.626], [5.897, 5.932, 26.017], [3.954, 5.916, 27.358], [0.01, 0.004, 28.809], [1.947, 7.865, 30.161], [1.967, 1.969, 31.481], [0.005, 1.964, 32.825], [0.029, 3.936, 28.779], [1.947, 3.947, 30.151], [1.961, 5.905, 31.501], [0.027, 5.909, 32.859], [3.928, 7.851, 28.779], [5.927, 0.026, 30.132], [5.906, 1.943, 31.508], [3.931, 1.964, 32.817], [3.908, 3.962, 28.747], [5.928, 3.909, 30.13], [5.913, 5.932, 31.511], [3.91, 5.91, 32.842]]}, "run_times": ["r²SCAN+rVV10 relaxation of a strained layer in VASP, 2 runs (4 to 32 atoms): 106 to 657 s each on 16 vCPUs (AMD EPYC).", "r²SCAN and HSE06 levels of a strained layer in VASP, 2 runs (4 to 32 atoms): 154 to 1,364 s each on 16 vCPUs (AMD EPYC).", "r²SCAN levels of a strained layer, without and with spin–orbit coupling, in VASP, 2 runs (4 to 32 atoms): 69 to 614 s each on 16 vCPUs (AMD EPYC).", "r²SCAN relaxation of the superlattice in VASP (96 atoms): 448 s on 60 vCPUs (Intel Xeon)."]}